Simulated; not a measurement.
{"formula": "C16H12N3O4Re", "space_group": "P-1", "property": "Bader charges", "method": {"name": "r²SCAN+rVV10, with Bader's analysis of the density", "program": "our DFT code", "known_error": "In our tests on over 100 crystals, our DFT code's and VASP's mean charges of an element differed by 0.01 e in the median, and by about 0.3 e at most, in perchlorates, where our DFT code's match a calculation with all the electrons."}, "notes": ["Sites are numbered by element in the order of the structure's list, and are given only where an element's atoms differ by 0.05 e or more.", "A Bader charge is not an oxidation state: in a salt it's usually smaller, and in an alloy it also counts how the atoms share the space.", "Our own script averages the atoms' charges, and gives any maximum of the density on a bond between two like atoms of a non-metal or metalloid to those atoms.", "The values leave out spin–orbit coupling.", "The remaining notes are on the crystal's structure and ground state.", "In a crystal of molecules, the gap in r²SCAN+rVV10 was typically 35 to 45% narrower than by G₀W₀ in our tests."], "values": {"mean_charges_e": {"N": -1.33, "H": 0.09, "Re": 1.59, "C": 0.39, "O": -1.23}, "charges_of_unlike_sites_e": {"N1": -1.36, "N2": -1.35, "N3": -1.28, "H1": 0.09, "H2": 0.12, "H3": 0.14, "H4": 0.08, "H5": 0.09, "H6": 0.15, "H7": 0.09, "H8": 0.08, "H9": 0.11, "H10": 0.04, "H11": 0.03, "H12": 0.02, "C1": 0.49, "C2": -0.03, "C3": -0.01, "C4": 0.0, "C5": 0.5, "C6": 0.37, "C7": -0.01, "C8": 0.51, "C9": -0.01, "C10": -0.03, "C11": 0.52, "C12": 1.5, "C13": 0.83, "C14": 0.86, "C15": -0.04, "C16": 0.83}, "mean_basin_volumes_Å3": {"N": 11.6, "H": 6.4, "Re": 13.6, "C": 10.0, "O": 19.7}}, "structure": {"cell": {"a": 8.547, "b": 8.637, "c": 11.38, "alpha": 78.57, "beta": 90.15, "gamma": 69.31}, "sites": [["N", "2i", 0.1366, 0.5046, 0.1802], ["N", "2i", 0.1851, 0.3132, 0.4213], ["N", "2i", 0.2452, 0.1736, 0.2342], ["H", "2i", 0.0107, 0.8067, 0.7739], ["H", "2i", 0.0677, 0.1079, 0.9885], ["H", "2i", 0.1144, 0.8074, 0.357], ["H", "2i", 0.1135, 0.2808, 0.7119], ["H", "2i", 0.1459, 0.8107, 0.5756], ["H", "2i", 0.2057, 0.7136, 0.1267], ["H", "2i", 0.2355, 0.5258, 0.879], ["H", "2i", 0.2934, 0.2288, 0.9896], ["H", "2i", 0.3, 0.3585, 0.5634], ["H", "2i", 0.4532, 0.094, 0.7226], ["H", "2i", 0.4926, 0.8179, 0.1622], ["H", "2i", 0.4783, 0.9837, 0.8728], ["Re", "2i", 0.3667, 0.3297, 0.2873], ["C", "2i", 0.0157, 0.4383, 0.1793], ["C", "2i", 0.0331, 0.7696, 0.4204], ["C", "2i", 0.0473, 0.2356, 0.9405], ["C", "2i", 0.0502, 0.7725, 0.5413], ["C", "2i", 0.0624, 0.2672, 0.3826], ["C", "2i", 0.0683, 0.2587, 0.2513], ["C", "2i", 0.0936, 0.2788, 0.6185], ["C", "2i", 0.1062, 0.6646, 0.1214], ["C", "2i", 0.1414, 0.4684, 0.8795], ["C", "2i", 0.1727, 0.3033, 0.9411], ["C", "2i", 0.1991, 0.3211, 0.537], ["C", "2i", 0.2895, 0.0211, 0.2055], ["C", "2i", 0.4261, 0.5018, 0.3385], ["C", "2i", 0.4557, 0.8367, 0.6042], ["C", "2i", 0.4741, 0.9351, 0.1916], ["C", "2i", 0.4895, 0.6768, 0.8409], ["O", "2i", 0.1887, 0.9517, 0.1886], ["O", "2i", 0.3514, 0.9351, 0.5343], ["O", "2i", 0.4028, 0.6866, 0.9197], ["O", "2i", 0.4589, 0.6068, 0.3707]], "relaxed_in": "r²SCAN+rVV10", "starting_structure": "a measured one from the Crystallography Open Database"}, "ground_state": {"method": "r²SCAN+rVV10", "program": "our DFT code", "energy_above_hull_meV_per_atom": 202, "magnetic_order": "none"}, "notes_on_the_results": {"notes": ["The basins leave out 5% of the cell, where the density is under 0.001 electrons per bohr³."]}, "run_times": {"this_property": ["Our DFT code, r²SCAN+rVV10 single point with Bader charges (72 atoms, 60 k-points): 43 s on 16 vCPUs (AMD EPYC)."]}}